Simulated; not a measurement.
{"subject": "Segregation of Zn to the coincidence interface of Mo(110) with Ti-terminated TiN(111)", "series": ["Guests at the coincidence interface of Mo(110) with Ti-terminated TiN(111), in which the guest changes", "Zn at the interfaces of Mo (bcc), in which the other material or the faces that meet changes"], "method": "Plane-wave PAW r²SCAN, at a cutoff of 510 eV, with no spin–orbit coupling, zero-point energy or entropy. The periodic cell has 175 sites and one guest for every 0.98 nm² of the interface, 7.7 Å from its images. Its size is fixed, and its second interface, whose atoms are held, is 13.5 Å away across the Mo. The learned potential PET-MAD proposed forms at the interface from 43 starts. r²SCAN relaxed 8 of those forms, mostly the likeliest to be lowest. The perfect crystal, in a cell of 128 sites, was searched likewise. The starts had the guest both on sites and in holes, and an atom that it replaces goes to the perfect crystal. A guest beside a vacancy wasn't tried, and a large one may lie lower there. Nor was it tried on the sites of the TiN or inside that, where it may lie lower. Relaxations ran to 0.015 eV/Å, looser than the program's default, on 4 k-points with a Gaussian smearing of 0.25 eV. Each energy is a single point on 24 k-points, at a smearing of 0.15 eV, with a search for lower electronic states, extrapolated to no smearing. In those the program solves a few k-points and interpolates to the rest, which isn't its default, and the search's trials take a coarser mesh. The other cells' meshes are about as dense. The other methods are such single points on r²SCAN's lowest structures, scaled to their own volume of Mo: PBEsol (480 eV, lengths × 0.9932) and RPBE (480 eV, lengths × 1.008). Neighbours are an element's atoms up to 1.25 times as far as its nearest. A segregation energy is a form's energy less that of the guest's lowest form in the perfect crystal, so a negative one means that the interface binds it. Whether the guest would dissolve or precipitate isn't tested.", "known_errors": "In our tests on 6 cases at interfaces, twice the area moved the lowest segregation energy by 0.04 eV on average (8% of the mean size, and at most 0.11 eV), and the change in the work of separation by 0.07 eV on average (8% of the mean size, and at most 0.18 eV). Harder searches on other potentials found a form over 0.05 eV lower, in the bulk or at the interface, in none of 20 random cases, and on the faces in 4 of 20. None of those tests had a compound wire or SiO2. ", "lab_check": "Too few measurements could be compared to pass or fail our segregation energies at interfaces. Against the only one, a loosely measured enthalpy at Al's interface with Al₂O₃, r²SCAN bound the guest too weakly, by 57% of the measured size.", "clean_interface": {"method": "r²SCAN", "surface_cells_of_wire_and_partner": [14, 13], "angle_between_their_shortest_lattice_vectors_deg": 0.8, "wire_strain_percent": 0, "partner_principal_strains_percent": [0.2, -2.7], "wire_thickness_A": 13.5, "partner_thickness_A": 9.7, "wire_atoms_in_a_full_layer": 14, "wire_atoms_added_at_the_interface": 0, "wires_outer_layers": [{"atoms": 14, "spacing_from_the_partners_first_layer_A": 2.35}], "pairs_across_the_interface": {"Mo-N": {"shortest_A": 3.59}, "Mo-Ti": {"shortest_A": 2.71, "within_3.77_A": {"pairs_per_nm2": 51.9, "mean_A": 3.07}}}, "work_of_separation_J_m2": 5.09, "work_of_parting_one_layer_within_the_wire_J_m2": 6.05, "found_by": "learned potentials' searches over translations and the number of the wire's atoms, with the lowest forms relaxed in r²SCAN. The orientation and termination were chosen, and the interface was kept sharp."}, "in_the_perfect_crystal": [{"form": "in place of Mo", "r²SCAN": {"site_without_the_guest": {"neighbours": "14 Mo at a mean 2.91 Å", "Voronoi_volume_A3": 15.6}, "guest_to_neighbours_A": {"Mo": [2.76, 2.76, 2.76, 2.76, 2.76, 2.76, 2.76, 2.76, 3.11, 3.11, 3.11, 3.11, 3.11, 3.11]}, "guest_Voronoi_volume_A3": 15.9, "largest_move_of_the_host_A": 0.04, "guest_Bader_charge_e": -0.14, "guest_Hirshfeld_moment_muB": 0.0}, "PBEsol": {"guest_Hirshfeld_moment_muB": 0.0}, "RPBE": {"guest_Hirshfeld_moment_muB": 0.0}}], "at_the_interface": [{"form": "in place of Mo, 1.2 Å from the plane", "such_places_per_nm2": 1.02, "r²SCAN": {"site_without_the_guest": {"neighbours": "10 Mo at a mean 2.89 Å, 3 Ti at a mean 2.96 Å and 3 N at a mean 4.14 Å", "Voronoi_volume_A3": 16.1}, "guest_to_neighbours_A": {"Ti": [2.7, 2.98, 3.08], "Mo": [2.71, 2.72, 2.73, 2.74, 2.8, 2.82, 3.06, 3.09, 3.11, 3.21], "N": [3.51]}, "guest_Voronoi_volume_A3": 16.3, "largest_move_of_the_host_A": 0.08, "guest_Bader_charge_e": -0.45, "guest_Hirshfeld_moment_muB": 0.0, "segregation_energy_eV": -0.33}, "PBEsol": {"guest_Hirshfeld_moment_muB": 0.0}, "RPBE": {"guest_Hirshfeld_moment_muB": 0.0}}, {"form": "in place of Mo, 1.2 Å from the plane", "such_places_per_nm2": 1.02, "r²SCAN": {"site_without_the_guest": {"neighbours": "10 Mo at a mean 2.89 Å, 3 Ti at a mean 2.97 Å and 3 N at a mean 4.15 Å", "Voronoi_volume_A3": 16.2}, "guest_to_neighbours_A": {"Ti": [2.7, 3.01, 3.05], "Mo": [2.71, 2.72, 2.73, 2.73, 2.81, 2.82, 3.08, 3.1, 3.1, 3.23], "N": [3.51, 4.34]}, "guest_Voronoi_volume_A3": 16.3, "largest_move_of_the_host_A": 0.09, "guest_Bader_charge_e": -0.44, "guest_Hirshfeld_moment_muB": 0.0, "segregation_energy_eV": -0.32}}, {"form": "in place of Mo, 1.2 Å from the plane", "such_places_per_nm2": 1.02, "r²SCAN": {"site_without_the_guest": {"neighbours": "10 Mo at a mean 2.89 Å and 3 Ti at a mean 2.92 Å", "Voronoi_volume_A3": 16.1}, "guest_to_neighbours_A": {"Ti": [2.71, 2.89, 3.02], "Mo": [2.72, 2.74, 2.77, 2.78, 2.8, 2.82, 3.01, 3.1, 3.13, 3.14]}, "guest_Voronoi_volume_A3": 16.2, "largest_move_of_the_host_A": 0.08, "guest_Bader_charge_e": -0.48, "guest_Hirshfeld_moment_muB": 0.0, "segregation_energy_eV": -0.29}}, {"form": "in place of Mo, 1.2 Å from the plane", "such_places_per_nm2": 1.02, "r²SCAN": {"site_without_the_guest": {"neighbours": "10 Mo at a mean 2.89 Å and 3 Ti at a mean 2.92 Å", "Voronoi_volume_A3": 16.2}, "guest_to_neighbours_A": {"Ti": [2.71, 2.95, 2.95], "Mo": [2.73, 2.74, 2.76, 2.77, 2.81, 2.83, 3.02, 3.12, 3.13, 3.15]}, "guest_Voronoi_volume_A3": 16.3, "largest_move_of_the_host_A": 0.1, "guest_Bader_charge_e": -0.48, "guest_Hirshfeld_moment_muB": 0.0, "segregation_energy_eV": -0.28}}, {"form": "in place of Mo, 1.2 Å from the plane", "such_places_per_nm2": 1.02, "r²SCAN": {"site_without_the_guest": {"neighbours": "10 Mo at a mean 2.90 Å, 3 Ti at a mean 2.98 Å and 3 N at a mean 4.08 Å", "Voronoi_volume_A3": 16.4}, "guest_to_neighbours_A": {"Ti": [2.71, 2.95, 3.15], "Mo": [2.72, 2.72, 2.73, 2.74, 2.81, 2.81, 3.1, 3.11, 3.11, 3.23], "N": [3.51, 4.28]}, "guest_Voronoi_volume_A3": 16.4, "largest_move_of_the_host_A": 0.15, "guest_Bader_charge_e": -0.44, "guest_Hirshfeld_moment_muB": 0.0, "segregation_energy_eV": -0.25}}, {"form": "in place of Mo, 1.2 Å from the plane", "such_places_per_nm2": 1.02, "r²SCAN": {"site_without_the_guest": {"neighbours": "10 Mo at a mean 2.90 Å and 3 Ti at a mean 2.94 Å", "Voronoi_volume_A3": 16.3}, "guest_to_neighbours_A": {"Ti": [2.72, 2.88, 3.03], "Mo": [2.74, 2.74, 2.75, 2.77, 2.8, 2.84, 3.04, 3.11, 3.16, 3.17], "N": [3.72, 3.91, 4.0]}, "guest_Voronoi_volume_A3": 16.4, "largest_move_of_the_host_A": 0.12, "guest_Bader_charge_e": -0.47, "guest_Hirshfeld_moment_muB": 0.0, "segregation_energy_eV": -0.23}}, {"form": "in place of Mo, 1.2 Å from the plane (the roomiest site)", "such_places_per_nm2": 1.02, "r²SCAN": {"site_without_the_guest": {"neighbours": "10 Mo at a mean 2.91 Å, 3 Ti at a mean 2.97 Å and 3 N at a mean 3.97 Å", "Voronoi_volume_A3": 16.5}, "guest_to_neighbours_A": {"Mo": [2.75, 2.75, 2.76, 2.78, 2.79, 2.84, 3.07, 3.09, 3.18, 3.18], "Ti": [2.75, 2.82, 3.17], "N": [3.65, 4.02, 4.03]}, "guest_Voronoi_volume_A3": 16.6, "largest_move_of_the_host_A": 0.14, "guest_Bader_charge_e": -0.46, "guest_Hirshfeld_moment_muB": 0.0, "segregation_energy_eV": -0.15}}, {"form": "in place of Mo, 3.4 Å from the plane (the tightest site)", "such_places_per_nm2": 1.02, "r²SCAN": {"site_without_the_guest": {"neighbours": "14 Mo at a mean 2.90 Å", "Voronoi_volume_A3": 15.5}, "guest_to_neighbours_A": {"Mo": [2.73, 2.74, 2.74, 2.75, 2.77, 2.77, 2.77, 2.77, 3.04, 3.08, 3.09, 3.09, 3.12, 3.14]}, "guest_Voronoi_volume_A3": 15.7, "largest_move_of_the_host_A": 0.12, "guest_Bader_charge_e": -0.16, "guest_Hirshfeld_moment_muB": 0.0, "segregation_energy_eV": 0.22}}], "lowest_form": {"segregation_energy_eV": {"r²SCAN": -0.33, "PBEsol": -0.3, "RPBE": -0.3}, "agreement": "The methods agree on the sign. In r²SCAN, PBEsol and RPBE the interface binds the guest. They span 0.03 eV, or 9% of the largest."}, "cohesion": {"method": "The cell is parted between its two materials by 13 Å of vacuum, with a dipole correction, and relaxed. The change in the work of separation is the guest's energy on the faces less that in its lowest form at the interface (Rice and Wang's measure), so a positive one strengthens it and a negative one embrittles it. This is ideal brittle parting, with no plasticity, and it matters only as far as the guest gathers there. r²SCAN relaxed 3 of the potential's forms on the faces. The two materials stay joined at the cell's second interface.", "lab_check": "This sort missed its lab check, of the sign of a guest's effect on adhesion. With the guest in the lowest form that counted on either face, r²SCAN (in some cases r²SCAN+rVV10) had the right sign in 12 of 13 cases where it lowers a measured adhesion, and in 6 of 11 where it raises one (3 of 11 before we found values on oxides' faces unsound, and stopped counting them). With the guest kept on the wire's face those were 9 of 13 and 9 of 11. Most of the measurements are loose, and a bare face can be far more reactive than a real one.", "doubts": ["Some of these results are doubtful; see the notes after them."], "with_the_guest_on_the_face_of_the_wire": {"form": "in place of Mo, 0.2 Å beyond the outermost plane of the face of Mo", "r²SCAN": {"site_without_the_guest": {"neighbours": "10 Mo at a mean 2.86 Å"}, "guest_to_neighbours_A": {"Mo": [2.79, 2.79, 2.8, 2.8, 2.82, 2.83, 3.09, 3.09, 3.17, 3.17]}, "largest_move_of_the_host_A": 0.07, "guest_Bader_charge_e": -0.22, "guest_Hirshfeld_moment_muB": 0.0, "change_in_work_function_eV": -0.02, "segregation_energy_eV": -1.01}, "PBEsol": {"guest_Hirshfeld_moment_muB": 0.0}, "RPBE": {"guest_Hirshfeld_moment_muB": 0.0}, "change_in_work_of_separation_eV_per_guest": {"r²SCAN": -0.68, "PBEsol": -0.68, "RPBE": -0.71}, "at_this_coverage": {"r²SCAN": {"J_m2": -0.11, "percent_of_the_clean_work": -2.2}}, "agreement": "The methods agree on the sign. In r²SCAN, PBEsol and RPBE it lowers the work of separation of the interface. They span 0.03 eV, or 4% of the largest."}, "with_the_guest_on_the_face_of_the_other_material": {"form": "added, 2.0 Å beyond the outermost plane of the face of TiN", "r²SCAN": {"guest_to_neighbours_A": {"Ti": [2.63, 2.63, 2.65], "N": [3.52, 3.58, 3.59]}, "largest_move_of_the_host_A": 0.03, "guest_Bader_charge_e": -0.57, "guest_Hirshfeld_moment_muB": 0.06, "change_in_work_function_eV": -0.27, "segregation_energy_eV": -0.68}, "PBEsol": {"guest_Hirshfeld_moment_muB": 0.02}, "RPBE": {"guest_Hirshfeld_moment_muB": 0.0}, "change_in_work_of_separation_eV_per_guest": {"r²SCAN": -0.35, "PBEsol": -0.41, "RPBE": -0.62}, "at_this_coverage": {"r²SCAN": {"J_m2": -0.06, "percent_of_the_clean_work": -1.1}}, "agreement": "The methods agree on the sign. In r²SCAN, PBEsol and RPBE it lowers the work of this parting, which isn't the easiest. They span 0.27 eV, or 44% of the largest."}, "notes_on_the_results": {"doubts": ["In r²SCAN, PBEsol and RPBE, on the faces, the cell without the guest is magnetic, and the guest can change its moments."]}}, "structure": {"about": "The lowest form at the interface, relaxed in r²SCAN, in Å, from the guest outwards. The interface is normal to z.", "cell": [[7.276, 2.573, 0.0], [-1.819, 12.863, 0.0], [1.408, 1.398, 23.122]], "atoms": "Zn 0.00 0.00 0.00; Ti -0.06 -1.36 2.34; Mo -0.95 2.54 -0.01; Mo 0.88 1.24 -2.26; Mo 2.73 -0.06 -0.03; Mo -2.74 -0.04 -0.02; Mo 0.81 -2.68 0.00; Mo -0.97 -1.38 -2.25; Ti 1.34 1.25 2.35; Mo 1.79 2.48 0.00; Ti -1.62 1.25 2.31; Mo -1.84 1.19 -2.19; Mo 1.72 -1.34 -2.21; Mo -1.87 -2.61 -0.02; N -0.11 0.39 3.49; Ti 2.92 -1.34 2.37; Ti -3.03 -1.33 2.35; Mo -0.06 3.78 -2.21; N 1.46 -2.17 3.52; N -1.49 -2.18 3.52; Mo 3.52 -2.67 -0.01; Mo -3.70 2.48 0.01; Mo -0.06 -0.08 -4.46; Ti -0.13 3.82 2.32; Mo -3.69 -1.36 -2.23; Mo -0.08 -3.94 -2.25; N 2.84 0.39 3.54; N -3.03 0.39 3.53; Ti -1.38 -3.90 2.36; N 1.33 2.96 3.53; Ti 1.60 -3.89 2.35; N -1.60 2.97 3.52; Ti 1.40 -0.46 4.72; Ti -1.53 -0.46 4.71; Mo 0.83 5.05 0.01; Mo 2.68 3.78 -2.20; Ti -0.13 2.10 4.71; Mo -0.97 2.49 -4.44; Mo -2.80 3.77 -2.21; Mo 2.67 -0.08 -4.47; Mo 2.64 -3.94 -2.24; Mo -2.79 -0.08 -4.45; Mo 0.85 -2.65 -4.46; Ti 2.77 3.83 2.33; Mo -2.80 -3.94 -2.26; Mo -1.05 -5.26 -0.01; Mo 1.76 2.49 -4.45; Mo -1.94 5.04 0.00; Ti -3.03 3.83 2.32; Mo -1.89 -2.65 -4.46; Mo 1.68 -5.27 -0.02; Ti 0.03 -3.03 4.73; Ti 2.80 2.11 4.73; N 0.11 -4.73 3.51; Ti -3.06 2.12 4.72; N -0.05 -1.32 5.99; N 1.36 1.25 5.99; Mo -3.70 2.48 -4.42; Mo 3.56 -2.64 -4.44; N -1.56 1.25 5.99; Ti -2.92 -3.03 4.74; Ti 2.98 -3.02 4.74; N -2.85 -4.74 3.52; N -0.16 5.55 3.52; N 3.07 -4.73 3.51; Ti 1.29 4.69 4.72; Mo 0.84 5.06 -4.44; N 2.90 -1.32 5.99; N -2.98 -1.32 5.99; Mo 0.84 1.20 -6.69; Ti -1.64 4.69 4.73; Ti 0.23 -6.46 2.33; Mo -0.97 -1.37 -6.70; Mo 0.83 -6.52 -2.21; Mo -0.97 -5.23 -4.45; Mo 1.74 6.35 -2.21; Ti 1.34 6.41 2.33; Mo -1.89 5.06 -4.44; Mo -1.89 1.20 -6.68; Mo 1.76 -1.37 -6.70; Mo 1.75 -5.23 -4.45; N -0.14 3.83 5.98; N 2.76 5.55 3.52; Mo -1.91 -6.51 -2.22; Ti -0.07 0.39 7.25; N -3.09 5.56 3.51; N -1.43 -3.89 5.99; N 1.52 -3.89 5.99; Ti -2.71 -6.46 2.34; Ti -1.35 -5.59 4.73; Ti 1.59 -5.59 4.73; N 2.79 3.83 5.99; Mo -0.06 3.77 -6.67; Ti 1.45 -2.19 7.25; Ti -1.49 -2.19 7.25; N -3.07 3.83 5.98; Mo -0.07 -3.94 -6.68; Mo -3.70 -1.37 -6.69; Ti 2.86 0.38 7.25; Ti -2.99 0.40 7.25; Ti 1.35 2.97 7.25; Ti -1.58 2.97 7.25; Mo 2.60 7.60 -0.01; Mo 2.66 3.77 -6.68; Mo -2.79 3.77 -6.67; Mo 2.66 -3.94 -6.68; Mo -2.79 -3.94 -6.70; N 4.47 -3.89 5.98; N 1.38 -0.47 8.46; N -1.54 -0.47 8.45; Ti 0.06 -4.76 7.24; N -0.10 2.12 8.45; Ti 4.39 -2.19 7.25; N 0.14 -6.46 5.98; N 1.26 6.40 5.98; Mo -0.07 -0.09 -8.93; N -0.03 -3.05 8.47; Ti 2.71 7.27 4.73; Ti -0.19 5.54 7.25; N 2.82 2.11 8.45; Ti 3.01 -4.76 7.24; N -3.02 2.12 8.45; Mo -0.98 2.48 -8.90; Mo 2.66 -0.08 -8.93; Mo 0.86 -2.65 -8.93; Mo -2.80 -0.09 -8.93; Mo 0.85 -6.52 -6.67; Mo 1.76 6.34 -6.67; Mo -2.80 -7.80 -4.45; Mo 1.75 2.48 -8.91; N 2.91 -3.05 8.47; Mo -1.88 -2.65 -8.93; N 4.30 -0.48 8.46; Mo -1.89 -6.51 -6.67; Ti 2.76 5.55 7.25; Ti -3.14 5.54 7.24; Ti -0.12 -1.33 9.65; N 1.32 4.69 8.45; N -1.62 4.69 8.45; Ti 1.36 1.26 9.65; Ti -1.54 1.26 9.65; Mo -3.71 2.48 -8.89; Ti 2.80 -1.33 9.65; N -1.40 -5.62 8.46; Mo 0.84 5.06 -8.88; N 1.56 -5.61 8.45; Mo -0.95 -5.23 -8.91; Ti -0.09 3.84 9.64; Mo -1.88 5.06 -8.87; Mo 1.77 -5.23 -8.89; Ti 1.43 -3.89 9.63; Ti -1.53 -3.90 9.64; Ti 4.25 1.25 9.65; Ti 2.83 3.84 9.65; Ti -3.04 3.85 9.63; Mo -3.68 -5.23 -8.92; Mo 0.79 1.18 -11.15; Ti 4.40 -3.88 9.62; Mo -0.96 -1.37 -11.15; Mo -1.96 1.17 -11.13; Mo 1.80 -1.35 -11.14; N 2.71 7.26 8.45; Ti 1.27 6.42 9.62; Ti -1.71 6.42 9.62; Mo -0.11 3.73 -11.10; Mo 0.01 -3.91 -11.12; Mo -3.73 -1.38 -11.15; Mo -2.80 3.75 -11.10; Mo 2.74 -3.91 -11.12; Mo -2.73 -3.91 -11.13; Mo -4.69 1.16 -11.11; Mo -2.78 -7.80 -8.88; Mo 1.79 6.34 -11.12; Mo 0.90 -6.51 -11.13; Mo -1.82 -6.49 -11.13"}, "run_times": ["relaxations with the learned potential PET-MAD, which propose the guest's sites, 3 runs (128 to 175 atoms): 49 to 159 s each on 16 vCPUs (AMD EPYC, Intel Xeon).", "r²SCAN relaxation, 14 runs (128 to 175 atoms): 151 to 1,512 s each on 8 vCPUs (AMD EPYC, Intel Xeon).", "r²SCAN single point, with a search for lower electronic states, in the DFT code, 3 runs (128 to 175 atoms): 35 to 68 s each on one H200.", "r²SCAN single point, with a search for lower electronic states, in the DFT code, 9 runs (128 to 175 atoms): 738 to 2,438 s each on 16 vCPUs (AMD EPYC, AMD EPYC 9755, Intel Xeon).", "PBEsol stresses of the perfect crystal, for its lattice, in the DFT code (1 atoms): 5 s on 16 vCPUs (AMD EPYC).", "PBEsol single point, with a search for lower electronic states, in the DFT code, 6 runs (128 to 176 atoms): 28 to 72 s each on one H100.", "PBEsol single point, with a search for lower electronic states, in the DFT code (128 atoms): 269 s on 16 vCPUs (AMD EPYC).", "RPBE stresses of the perfect crystal, for its lattice, in the DFT code (1 atoms): 4 s on 16 vCPUs (AMD EPYC).", "RPBE single point, with a search for lower electronic states, in the DFT code, 5 runs (128 to 176 atoms): 25 to 94 s each on one H100.", "RPBE single point, with a search for lower electronic states, in the DFT code (128 atoms): 164 s on 16 vCPUs (AMD EPYC).", "r²SCAN relaxation (175 atoms): 43 s on one H200.", "r²SCAN relaxation, 4 runs (175 to 176 atoms): 31 to 46 s each on one H100.", "r²SCAN single point, with a search for lower electronic states, in the DFT code, 2 runs (175 to 176 atoms): 76 to 99 s each on one H100.", "RPBE single point, with a search for lower electronic states, in the DFT code (175 atoms): 37 s on one H200."]}